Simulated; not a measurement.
{"formula": "C8H10O4", "space_group": "P-1", "property": "relaxed structure and formation energy", "method": {"name": "r²SCAN+rVV10", "program": "dft", "known_error": "On molecular and organic crystals with hydrogen in our tests, none with a Hubbard U, it put 14 formation energies 0.1 eV per atom below their measured enthalpies, and made volumes 5% too small, on average. Its competing phases and elements may have used any of our builds. Put on one zero, their energies agreed within 0.13 meV per atom in nine of ten, but about one magnetic run in fifty ended in another state."}, "notes": ["The hull is built from a list of measured and predicted phases of these elements, in the same method. Most of those were relaxed by a learned potential and then loosely by DFT, which in a few left the potential's cell as it was.", "The formation energy leaves out zero-point energy, which matters with so much hydrogen.", "The cohesive energy is relative to free atoms, and not to free molecules.", "An organic compound can lie far above the hull and still keep, since its bonds change only over high barriers.", "A label such as C1 counts that element's sites, in the structure's order.", "The formation energy is relative to graphite, H₂ molecules and O₂ molecules.", "Our list of phases has no other structure of this formula, so none was compared.", "In a crystal of molecules, the gap in r²SCAN+rVV10 was typically 35 to 45% narrower than by G₀W₀ in our tests."], "values": {"formation_energy_eV_per_atom": -0.38, "energy_above_hull_meV_per_atom": 231, "cohesive_energy_eV_per_atom": 4.76, "band_gap_eV": 2.54, "gap_is_direct": false, "least_direct_gap_eV": 2.6, "density_g_per_cm3": 1.48, "volume_Å3_per_atom": 8.68, "magnetic_order": "none", "dimensions_of_bonding": 0, "is_polar": false, "nearest_neighbours_Å": {"C–H": 1.09, "C–O": 1.22}, "neighbours": {"C1": "2 O at 1.22 and 1.34 Å and 1 C at 1.47 Å", "C2 and C4": "1 H at 1.09 Å and 2 C at 1.35 to 1.47 Å (C–C–C 121 to 123°)", "C3": "3 H at 1.09 Å and 1 O at 1.44 Å", "H1, H2, H3, H4 and H5": "1 C at 1.09 Å", "O1": "1 C at 1.22 Å", "O2": "2 C at 1.34 and 1.44 Å (115° apart)"}, "lowest_mixture_of_other_formulas": [{"formula": "H2O", "space_group": "R-3", "share_of_atoms": 0.545, "formation_energy_eV_per_atom": -1.067, "structure_is_from": "the Materials Project"}, {"formula": "C", "share_of_atoms": 0.341}, {"formula": "CH4", "space_group": "I-43m", "share_of_atoms": 0.114, "formation_energy_eV_per_atom": -0.258, "structure_is_from": "the Materials Project"}], "energy_above_that_mixture_meV_per_atom": 231}, "measured": ["Measured at 213 K: a = 5.789 Å, b = 5.807 Å, c = 6.714 Å, α = 105.02°, β = 105.84° and γ = 92.47° (Journal of the American Chemical Society, 2003; COD 4113701). The relaxed volume is 8.3% smaller. In the measured cell, the relaxed fractional coordinates put every atom but H within 0.05 Å of its measured place, and every H within 0.21 Å. A measured place of H is often rough, above all where it was found with X-rays, which hardly see H and put it too near the atom that it is bonded to.", "Measured: volume 9.64 Å³/atom (213 K, diffraction).", "Measured: volume 9.33 Å³/atom (293 K, diffraction)."], "structure": {"cell": {"a": 5.665, "b": 5.751, "c": 6.332, "alpha": 105.73, "beta": 104.33, "gamma": 92.73}, "sites": [["C", "2i", 0.0587, 0.2331, 0.2771], ["C", "2i", 0.1918, 0.0434, 0.3494], ["C", "2i", 0.3271, 0.6741, 0.8984], ["C", "2i", 0.4316, 0.0903, 0.4631], ["H", "2i", 0.0908, 0.8646, 0.3079], ["H", "2i", 0.2521, 0.5995, 1.0125], ["H", "2i", 0.3325, 0.5284, 0.7488], ["H", "2i", 0.5088, 0.7732, 0.9853], ["H", "2i", 0.4721, 0.7288, 0.4979], ["O", "2i", 0.1464, 0.4407, 0.3058], ["O", "2i", 0.1785, 0.8501, 0.8277]], "relaxed_in": "r²SCAN+rVV10", "before_relaxation": {"source": "a measured one from the Crystallography Open Database", "space_group": "P-1", "cell": {"a": 5.789, "b": 5.807, "c": 6.714, "alpha": 105.02, "beta": 105.84, "gamma": 92.47}, "sites": [["C", "2i", 0.0629, 0.232, 0.278], ["C", "2i", 0.196, 0.0432, 0.351], ["C", "2i", 0.3191, 0.6757, 0.8965], ["C", "2i", 0.43, 0.089, 0.4622], ["H", "2i", 0.113, 0.897, 0.316], ["H", "2i", 0.256, 0.61, 0.989], ["H", "2i", 0.326, 0.55, 0.774], ["H", "2i", 0.481, 0.77, 0.967], ["H", "2i", 0.491, 0.763, 0.505], ["O", "2i", 0.1479, 0.4348, 0.305], ["O", "2i", 0.1709, 0.8509, 0.8256]]}}, "notes_on_the_results": {"notes": ["DFT reaches this structure both by itself and after a learned potential has taken the relaxation's first steps. No distortion of lower symmetry was looked for, except any that an order of spins or orbitals brings, so the crystal may be unstable against one.", "Its volume ends 8% smaller than in the measured structure from which it began. The calculation leaves out thermal and zero-point expansion.", "The strongest bonds, judged by their lengths, form separate C₈H₁₀O₄ groups, and the shortest contact between those is H–O at 2.27 Å. Between atoms other than H it is C–C at 3.17 Å.", "No moments survive from a start with parallel spins.", "The band gap is indirect, from the zone-boundary point k = (0.5, 0, −0.5) to a point near k = (0.45, 0.33, −0.39). The least direct gap lies at the zone-boundary point k = (0.5, 0, −0.5). Here k is in the reciprocal axes of the conventional cell."]}, "run_times": {"relaxation_and_ground_state": ["The learned potential PET-MAD, first guess at the structure, which DFT may not use (22 atoms): 25 s on 4 vCPUs (AMD EPYC).", "r²SCAN+rVV10 single point, 2 runs (22 atoms, 48 k-points, spin-polarised): 8 to 9 s each on 16 vCPUs (AMD EPYC).", "r²SCAN+rVV10 relaxation, 5 runs (22 atoms): from 6 s (48 k-points, 2 steps) to 21 s (48 k-points, 15 steps) on 16 vCPUs (AMD EPYC), summing to 62 s.", "r²SCAN+rVV10 single point with band energies, 3 runs (22 atoms, 48 k-points): from 5 s (bands at 15 k-points) to 8 s (bands at 191 k-points) on 16 vCPUs (AMD EPYC), summing to 19 s.", "Together these used 28 vCPU-minutes."]}}